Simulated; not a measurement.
{"formula": "Ce2Ac2O7", "space_group": "Fd-3m", "property": "band gap", "method": {"name": "HSE06, without phonons or spin–orbit coupling, but for the values that name the coupling", "program": "dft", "known_error": "In our three tests on gaps that end in an empty f level, HSE06 without spin–orbit coupling lay 0 to 1.1 eV above the measured optical gap."}, "notes": ["HSE06's band edges were sought on its k-mesh, at points where the ground state's bands lie at or near their edges, and where its own levels pointed to a narrower gap. So a place that symmetry doesn't fix is usually taken from those bands, and is only rough.", "The change that spin–orbit coupling makes to the gap is from HSE06 made self-consistent with it.", "Coordinates of k are in the reciprocal axes of the conventional cell."], "values": {"band_gap_eV": 4.06, "gap_type": "indirect", "valence_top_at": "X", "conduction_bottom_at": "Γ", "least_direct_gap_eV": 4.1, "least_direct_gap_at": "near k = (0.87, 0, 0)", "band_gap_with_spin_orbit_eV": 3.83, "gap_type_with_spin_orbit": "direct, or nearly so", "least_direct_gap_with_spin_orbit_eV": 3.83}, "structure": {"origin_choice": 2, "cell": {"a": 11.395}, "sites": [["Ce", "16c", 0, 0, 0], ["Ac", "16d", 0.5, 0.5, 0.5], ["O", "8b", 0.375, 0.375, 0.375], ["O", "48f", 0.3393, 0.125, 0.125]], "relaxed_in": "r²SCAN", "starting_structure": "a calculated one from the Alexandria database"}, "ground_state": {"method": "r²SCAN", "program": "dft", "energy_above_hull_meV_per_atom": 0, "band_gap_eV": 2.55, "band_gap_with_spin_orbit_eV": 2.4, "magnetic_order": "none"}, "run_times": {"this_property": ["HSE06 single point with band energies, 2 runs (22 atoms): 51 s (2×2×2 k-mesh, bands at 1 k-point) and 5.6 min (3×3×3 k-mesh, bands at 4 k-points) on 32 vCPUs (Intel Xeon).", "HSE06+SOC single point with band energies (22 atoms, 2×2×2 k-mesh, bands at 1 k-point): 7.1 min on 32 vCPUs (Intel Xeon).", "Together these used 7.2 vCPU-hours."]}}